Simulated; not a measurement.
{"formula": "LiCa2SiN3", "space_group": "P2_1/c", "property": "infrared spectrum", "method": {"name": "r²SCAN, from the harmonic vibrations at Γ and the Born charges", "program": "dft", "known_error": "In our tests of r²SCAN on 200 measured infrared and Raman lines of 41 crystals, half of the frequencies were within 1.6% and nine in ten within 7%, soft ones worst, but no intensity was compared with a measurement."}, "notes": ["By symmetry, the optical modes are 21Ag + 21Bg, seen in Raman spectra alone; and 20Au + 19Bu, seen in infrared spectra alone.", "Only a few kinds of bond are examined in naming a mode's motion, so it may also stretch others.", "The lines are at their harmonic, transverse frequencies. Stability away from Γ wasn't calculated. Intensities are areas, averaged over directions and for a mole of the formula as it's written. A relative one has the largest as 100, and is null where symmetry forbids the line. Brackets give the direction of the field that is absorbed. Only the main shares of the kinetic energy are given.", "The remaining notes are on the crystal's structure and ground state.", "The gap in r²SCAN is typically 20 to 30% too narrow, by our tests."], "caution": "Some of these results are doubtful; see the notes after them.", "structure": {"cell": {"a": 6.214, "b": 5.935, "c": 9.608, "beta": 95.21}, "sites": [["Li", "4e", 0.1698, 0.1365, 0.0861], ["Ca", "4e", 0.0863, 0.6913, 0.169], ["Ca", "4e", 0.4457, 0.1313, 0.8413], ["Si", "4e", 0.3469, 0.5989, 0.9246], ["N", "4e", 0.2362, 0.0254, 0.275], ["N", "4e", 0.2382, 0.6374, 0.4512], ["N", "4e", 0.3562, 0.069, 0.5797]], "relaxed_in": "r²SCAN", "starting_structure": "a calculated one from the Materials Cloud three-dimensional crystals database, as copied in the data set Massive Atomic Diversity"}, "values": {"infrared_active_lines": 39, "strongest_line_cm-1": 636, "its_intensity_km_per_mol": 651, "total_intensity_km_per_mol": 6463, "highest_polar_longitudinal_frequency_cm-1": 950, "lines": [{"frequency_cm-1": 87, "symmetry": "Bg", "relative_intensity": null, "raman_active": true, "kinetic_energy": "Ca 64%, N 22%"}, {"frequency_cm-1": 106, "symmetry": "Au (∥ b)", "relative_intensity": 4, "raman_active": false, "kinetic_energy": "Ca 79%"}, {"frequency_cm-1": 120, "symmetry": "Ag", "relative_intensity": null, "raman_active": true, "kinetic_energy": "Ca 89%"}, {"frequency_cm-1": 141, "symmetry": "Bg", "relative_intensity": null, "raman_active": true, "kinetic_energy": "Ca 78%, N 16%"}, {"frequency_cm-1": 141, "symmetry": "Ag", "relative_intensity": null, "raman_active": true, "kinetic_energy": "Ca 71%, N 18%"}, {"frequency_cm-1": 146, "symmetry": "Bu (⊥ b)", "relative_intensity": 17, "raman_active": false, "kinetic_energy": "Ca 81%"}, {"frequency_cm-1": 149, "symmetry": "Au (∥ b)", "relative_intensity": 1, "raman_active": false, "kinetic_energy": "N 48%, Ca 34%, Si 17%"}, {"frequency_cm-1": 158, "symmetry": "Bg", "relative_intensity": null, "raman_active": true, "kinetic_energy": "Ca 69%, N 23%"}, {"frequency_cm-1": 166, "symmetry": "Bu (⊥ b)", "relative_intensity": 20, "raman_active": false, "kinetic_energy": "Ca 46%, N 44%"}, {"frequency_cm-1": 170, "symmetry": "Au (∥ b)", "relative_intensity": 0, "raman_active": false, "kinetic_energy": "Ca 93%"}, {"frequency_cm-1": 174, "symmetry": "Bu (⊥ b)", "relative_intensity": 29, "raman_active": false, "kinetic_energy": "Ca 64%, N 20%, Si 15%"}, {"frequency_cm-1": 174, "symmetry": "Ag", "relative_intensity": null, "raman_active": true, "kinetic_energy": "Ca 69%, N 20%"}, {"frequency_cm-1": 184, "symmetry": "Au (∥ b)", "relative_intensity": 18, "raman_active": false, "kinetic_energy": "Ca 55%, N 33%"}, {"frequency_cm-1": 191, "symmetry": "Ag", "relative_intensity": null, "raman_active": true, "kinetic_energy": "Ca 82%, N 16%"}, {"frequency_cm-1": 193, "symmetry": "Bu (⊥ b)", "relative_intensity": 8, "raman_active": false, "kinetic_energy": "Ca 37%, N 34%, Si 26%", "motion": "shifts Si₂N₆ groups"}, {"frequency_cm-1": 198, "symmetry": "Au (∥ b)", "relative_intensity": 6, "raman_active": false, "kinetic_energy": "Ca 69%, N 19%"}, {"frequency_cm-1": 210, "symmetry": "Ag", "relative_intensity": null, "raman_active": true, "kinetic_energy": "Ca 91%"}, {"frequency_cm-1": 213, "symmetry": "Bg", "relative_intensity": null, "raman_active": true, "kinetic_energy": "Ca 69%, N 17%"}, {"frequency_cm-1": 220, "symmetry": "Au (∥ b)", "relative_intensity": 2, "raman_active": false, "kinetic_energy": "Ca 61%, N 23%"}, {"frequency_cm-1": 221, "symmetry": "Ag", "relative_intensity": null, "raman_active": true, "kinetic_energy": "Ca 50%, N 45%"}, {"frequency_cm-1": 234, "symmetry": "Bg", "relative_intensity": null, "raman_active": true, "kinetic_energy": "Ca 48%, N 41%"}, {"frequency_cm-1": 237, "symmetry": "Au (∥ b)", "relative_intensity": 8, "raman_active": false, "kinetic_energy": "Ca 51%, N 29%, Si 18%"}, {"frequency_cm-1": 249, "symmetry": "Bg", "relative_intensity": null, "raman_active": true, "kinetic_energy": "Ca 61%, N 31%"}, {"frequency_cm-1": 249, "symmetry": "Bu (⊥ b)", "relative_intensity": 60, "raman_active": false, "kinetic_energy": "Ca 69%, N 24%"}, {"frequency_cm-1": 252, "symmetry": "Ag", "relative_intensity": null, "raman_active": true, "kinetic_energy": "N 46%, Ca 39%"}, {"frequency_cm-1": 259, "symmetry": "Bg", "relative_intensity": null, "raman_active": true, "kinetic_energy": "Ca 71%, N 23%"}, {"frequency_cm-1": 278, "symmetry": "Ag", "relative_intensity": null, "raman_active": true, "kinetic_energy": "N 35%, Li 30%, Si 19%"}, {"frequency_cm-1": 284, "symmetry": "Bu (⊥ b)", "relative_intensity": 35, "raman_active": false, "kinetic_energy": "Ca 56%, N 26%, Si 18%"}, {"frequency_cm-1": 293, "symmetry": "Bu (⊥ b)", "relative_intensity": 35, "raman_active": false, "kinetic_energy": "Ca 60%, N 28%"}, {"frequency_cm-1": 295, "symmetry": "Au (∥ b)", "relative_intensity": 6, "raman_active": false, "kinetic_energy": "Li 43%, N 21%, Ca 18%"}, {"frequency_cm-1": 313, "symmetry": "Ag", "relative_intensity": null, "raman_active": true, "kinetic_energy": "N 50%, Ca 41%"}, {"frequency_cm-1": 315, "symmetry": "Bg", "relative_intensity": null, "raman_active": true, "kinetic_energy": "Ca 38%, Li 29%, N 23%"}, {"frequency_cm-1": 319, "symmetry": "Au (∥ b)", "relative_intensity": 36, "raman_active": false, "kinetic_energy": "N 54%, Ca 25%"}, {"frequency_cm-1": 322, "symmetry": "Bu (⊥ b)", "relative_intensity": 17, "raman_active": false, "kinetic_energy": "Li 46%, Ca 28%, N 21%"}, {"frequency_cm-1": 324, "symmetry": "Bg", "relative_intensity": null, "raman_active": true, "kinetic_energy": "Ca 39%, N 35%"}, {"frequency_cm-1": 330, "symmetry": "Au (∥ b)", "relative_intensity": 4, "raman_active": false, "kinetic_energy": "Li 38%, N 32%, Si 19%"}, {"frequency_cm-1": 344, "symmetry": "Ag", "relative_intensity": null, "raman_active": true, "kinetic_energy": "N 29%, Li 26%, Si 26%"}, {"frequency_cm-1": 346, "symmetry": "Bg", "relative_intensity": null, "raman_active": true, "kinetic_energy": "N 41%, Si 33%, Ca 22%", "motion": "turns Si₂N₆ groups"}, {"frequency_cm-1": 348, "symmetry": "Bu (⊥ b)", "relative_intensity": 24, "raman_active": false, "kinetic_energy": "N 44%, Ca 28%, Li 21%"}, {"frequency_cm-1": 379, "symmetry": "Bu (⊥ b)", "relative_intensity": 3, "raman_active": false, "kinetic_energy": "Li 72%, N 19%"}, {"frequency_cm-1": 379, "symmetry": "Au (∥ b)", "relative_intensity": 12, "raman_active": false, "kinetic_energy": "N 64%, Ca 21%", "motion": "bends Si₂N₆ groups"}, {"frequency_cm-1": 397, "symmetry": "Bg", "relative_intensity": null, "raman_active": true, "kinetic_energy": "Li 38%, N 32%, Si 17%"}, {"frequency_cm-1": 397, "symmetry": "Ag", "relative_intensity": null, "raman_active": true, "kinetic_energy": "N 37%, Li 37%, Si 19%"}, {"frequency_cm-1": 399, "symmetry": "Bg", "relative_intensity": null, "raman_active": true, "kinetic_energy": "N 51%, Li 34%", "motion": "bends Si₂N₆ groups"}, {"frequency_cm-1": 401, "symmetry": "Au (∥ b)", "relative_intensity": 12, "raman_active": false, "kinetic_energy": "Li 55%, N 24%, Ca 18%"}, {"frequency_cm-1": 409, "symmetry": "Ag", "relative_intensity": null, "raman_active": true, "kinetic_energy": "N 70%, Li 21%", "motion": "bends Si₂N₆ groups"}, {"frequency_cm-1": 413, "symmetry": "Ag", "relative_intensity": null, "raman_active": true, "kinetic_energy": "N 41%, Li 28%, Si 21%"}, {"frequency_cm-1": 417, "symmetry": "Bu (⊥ b)", "relative_intensity": 12, "raman_active": false, "kinetic_energy": "N 67%, Li 22%", "motion": "bends Si₂N₆ groups"}, {"frequency_cm-1": 443, "symmetry": "Bg", "relative_intensity": null, "raman_active": true, "kinetic_energy": "Li 39%, N 39%, Si 19%"}, {"frequency_cm-1": 449, "symmetry": "Ag", "relative_intensity": null, "raman_active": true, "kinetic_energy": "N 43%, Li 32%, Si 21%", "motion": "bends Si₂N₆ groups"}, {"frequency_cm-1": 449, "symmetry": "Bg", "relative_intensity": null, "raman_active": true, "kinetic_energy": "N 69%, Li 20%", "motion": "bends Si₂N₆ groups"}, {"frequency_cm-1": 461, "symmetry": "Au (∥ b)", "relative_intensity": 49, "raman_active": false, "kinetic_energy": "N 75%, Li 19%", "motion": "bends Si₂N₆ groups"}, {"frequency_cm-1": 463, "symmetry": "Bu (⊥ b)", "relative_intensity": 35, "raman_active": false, "kinetic_energy": "N 78%", "motion": "bends Si₂N₆ groups"}, {"frequency_cm-1": 470, "symmetry": "Bg", "relative_intensity": null, "raman_active": true, "kinetic_energy": "Si 44%, N 44%"}, {"frequency_cm-1": 473, "symmetry": "Bu (⊥ b)", "relative_intensity": 40, "raman_active": false, "kinetic_energy": "N 79%", "motion": "bends Si₂N₆ groups"}, {"frequency_cm-1": 480, "symmetry": "Ag", "relative_intensity": null, "raman_active": true, "kinetic_energy": "N 50%, Si 42%"}, {"frequency_cm-1": 488, "symmetry": "Au (∥ b)", "relative_intensity": 0, "raman_active": false, "kinetic_energy": "N 59%, Li 30%", "motion": "bends Si₂N₆ groups"}, {"frequency_cm-1": 510, "symmetry": "Ag", "relative_intensity": null, "raman_active": true, "kinetic_energy": "N 49%, Li 36%"}, {"frequency_cm-1": 537, "symmetry": "Au (∥ b)", "relative_intensity": 18, "raman_active": false, "kinetic_energy": "N 70%, Li 20%", "motion": "bends Si₂N₆ groups"}, {"frequency_cm-1": 540, "symmetry": "Bu (⊥ b)", "relative_intensity": 8, "raman_active": false, "kinetic_energy": "Li 58%, N 36%"}, {"frequency_cm-1": 550, "symmetry": "Bg", "relative_intensity": null, "raman_active": true, "kinetic_energy": "Li 48%, N 34%, Si 15%"}, {"frequency_cm-1": 568, "symmetry": "Bu (⊥ b)", "relative_intensity": 7, "raman_active": false, "kinetic_energy": "N 54%, Li 25%, Si 17%", "motion": "bends Si₂N₆ groups"}, {"frequency_cm-1": 574, "symmetry": "Ag", "relative_intensity": null, "raman_active": true, "kinetic_energy": "Li 44%, Si 29%, N 25%"}, {"frequency_cm-1": 576, "symmetry": "Bg", "relative_intensity": null, "raman_active": true, "kinetic_energy": "N 56%, Si 30%", "motion": "bends Si₂N₆ groups"}, {"frequency_cm-1": 581, "symmetry": "Au (∥ b)", "relative_intensity": 1, "raman_active": false, "kinetic_energy": "N 51%, Li 35%"}, {"frequency_cm-1": 610, "symmetry": "Bg", "relative_intensity": null, "raman_active": true, "kinetic_energy": "N 80%"}, {"frequency_cm-1": 617, "symmetry": "Ag", "relative_intensity": null, "raman_active": true, "kinetic_energy": "N 90%", "motion": "bends Si₂N₆ groups"}, {"frequency_cm-1": 624, "symmetry": "Au (∥ b)", "relative_intensity": 0, "raman_active": false, "kinetic_energy": "N 48%, Si 44%", "motion": "stretches Si–N"}, {"frequency_cm-1": 636, "symmetry": "Bu (⊥ b)", "relative_intensity": 100, "raman_active": false, "kinetic_energy": "N 57%, Si 39%", "motion": "stretches Si–N"}, {"frequency_cm-1": 736, "symmetry": "Bu (⊥ b)", "relative_intensity": 84, "raman_active": false, "kinetic_energy": "N 57%, Si 42%", "motion": "stretches Si–N"}, {"frequency_cm-1": 749, "symmetry": "Ag", "relative_intensity": null, "raman_active": true, "kinetic_energy": "N 92%", "motion": "stretches Si–N symmetrically"}, {"frequency_cm-1": 760, "symmetry": "Bg", "relative_intensity": null, "raman_active": true, "kinetic_energy": "N 91%", "motion": "stretches Si–N symmetrically"}, {"frequency_cm-1": 773, "symmetry": "Au (∥ b)", "relative_intensity": 87, "raman_active": false, "kinetic_energy": "N 62%, Si 34%", "motion": "stretches Si–N"}, {"frequency_cm-1": 776, "symmetry": "Au (∥ b)", "relative_intensity": 51, "raman_active": false, "kinetic_energy": "N 82%, Si 16%", "motion": "stretches Si–N"}, {"frequency_cm-1": 781, "symmetry": "Bu (⊥ b)", "relative_intensity": 20, "raman_active": false, "kinetic_energy": "N 78%, Si 21%", "motion": "stretches Si–N"}, {"frequency_cm-1": 814, "symmetry": "Ag", "relative_intensity": null, "raman_active": true, "kinetic_energy": "N 63%, Si 36%", "motion": "stretches Si–N"}, {"frequency_cm-1": 828, "symmetry": "Bg", "relative_intensity": null, "raman_active": true, "kinetic_energy": "N 65%, Si 33%", "motion": "stretches Si–N"}, {"frequency_cm-1": 887, "symmetry": "Bu (⊥ b)", "relative_intensity": 96, "raman_active": false, "kinetic_energy": "N 70%, Si 29%", "motion": "stretches Si–N"}, {"frequency_cm-1": 894, "symmetry": "Ag", "relative_intensity": null, "raman_active": true, "kinetic_energy": "N 72%, Si 27%", "motion": "stretches Si–N"}, {"frequency_cm-1": 907, "symmetry": "Au (∥ b)", "relative_intensity": 25, "raman_active": false, "kinetic_energy": "N 66%, Si 34%", "motion": "stretches Si–N"}, {"frequency_cm-1": 935, "symmetry": "Bg", "relative_intensity": null, "raman_active": true, "kinetic_energy": "N 69%, Si 29%", "motion": "stretches Si–N"}]}, "ground_state": {"method": "r²SCAN", "program": "dft", "energy_above_hull_meV_per_atom": 49, "magnetic_order": "none"}, "notes_on_the_results": {"notes": ["The second strongest line, at 887 cm⁻¹, is 96% as strong as the strongest, so a small error could make them change places.", "The Born charges, as means over directions and each element's atoms, are 1.01 for Li, 2.30 for Ca, 2.40 for Si and −2.67 for N. A line's dipole needn't follow from the mean Born charges, since their principal values run from 1.79 to 2.68 for Ca, from 1.41 to 3.17 for Si and from −3.23 to −2.04 for N."]}, "run_times": {"this_property": ["r²SCAN DFPT Γ-point phonons, permittivity and Born charges with their ground state (28 atoms, 24 k-points, further k-points of its own for the field's response): 42 s on 16 vCPUs (AMD EPYC)."]}}